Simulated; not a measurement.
{"series": "Ions by the loss of H from TaH₄₋ₙClₙ, in the gas", "what_changes": "the number of H ligands that Cl replaces, n", "about": "These values are gathered from the members' own records, and the series may have further members that aren't given here. A pair of members is compared in the methods that have both. The methods disagree on it if two put it in opposite orders, each by more than any stated margin, and it's otherwise too close to tell if one is within that margin. Signs are counted likewise. A percentage is null where the mean size is within the margin. Agreement between methods doesn't show that they're right.", "quantities": [{"quantity": "the threshold at 0 K of dissociative attachment, with the electron on what is lost, in eV", "methods_and_checks": ["A threshold is the least energy that an electron has to bring for the parts at rest, with no barrier or resonance calculated, and a negative one means that the step gives out energy. Single points in PySCF, in a triple-zeta basis with diffuse functions (quadruple zeta for CCSD(T)), on ωB97X-D3(BJ) structures, with a shared spin–orbit shift and, unless the value is vertical, zero-point energy. A member may never have been made. Each ion has the lowest form that any start reached. Other isomers weren't searched for, and may lie lower. Thresholds of attachment aren't checked against measurements."], "members": [{"member": "e⁻ + TaH4 → TaH3 + H⁻", "ωB97M-V": 2.29, "PBE0-D3(BJ)": 2.32, "r²SCAN-D4": 2.26, "B2GP-PLYP-D3(BJ)": 2.46, "CCSD(T)": 2.28}, {"member": "e⁻ + TaH2Cl2 → TaHCl2 + H⁻", "ωB97M-V": 2.25, "PBE0-D3(BJ)": 2.29, "r²SCAN-D4": 2.26, "B2GP-PLYP-D3(BJ)": 2.43, "CCSD(T)": 2.25}, {"member": "e⁻ + TaHCl3 → TaCl3 + H⁻", "note": "The methods disagree on the spin of TaCl3: the triplet is lower in PBE0-D3(BJ), by up to 0.03 eV. The relaxed TaCl3 is taken as the singlet in every method. In ωB97M-V, TaCl3 is a mixture of spins (⟨S²⟩ is 0.43, against 0.00 for a pure singlet), and no energy is corrected for that.", "ωB97M-V": 2.02, "PBE0-D3(BJ)": 2.21, "r²SCAN-D4": 2.13, "B2GP-PLYP-D3(BJ)": 2.27, "CCSD(T)": 2.07}], "agreement": {"margin": 0.05, "all methods": {"on_each_member's_sign": {"agree": 3, "disagree": 0}, "on_each_pair's_order": {"agree": 2, "disagree": 0, "too_close_to_tell": 1}}, "PBE0-D3(BJ) against ωB97M-V": {"on_each_member's_sign": {"agree": 3, "disagree": 0}, "on_each_pair's_order": {"agree": 2, "disagree": 0, "too_close_to_tell": 1}, "mean_difference": 0.0867, "mean_absolute_difference_as_percent_of_the_mean_size": 4.0, "mean_absolute_difference_in_changes_between_members_as_percent_of_their_mean_size": 59.3}, "r²SCAN-D4 against ωB97M-V": {"on_each_member's_sign": {"agree": 3, "disagree": 0}, "on_each_pair's_order": {"agree": 2, "disagree": 0, "too_close_to_tell": 1}, "mean_difference": 0.03, "mean_absolute_difference_as_percent_of_the_mean_size": 2.3, "mean_absolute_difference_in_changes_between_members_as_percent_of_their_mean_size": 51.9}, "B2GP-PLYP-D3(BJ) against ωB97M-V": {"on_each_member's_sign": {"agree": 3, "disagree": 0}, "on_each_pair's_order": {"agree": 2, "disagree": 0, "too_close_to_tell": 1}, "mean_difference": 0.2, "mean_absolute_difference_as_percent_of_the_mean_size": 9.1, "mean_absolute_difference_in_changes_between_members_as_percent_of_their_mean_size": 29.6}, "CCSD(T) against ωB97M-V": {"on_each_member's_sign": {"agree": 3, "disagree": 0}, "on_each_pair's_order": {"agree": 2, "disagree": 0, "too_close_to_tell": 1}, "mean_difference": 0.0133, "mean_absolute_difference_as_percent_of_the_mean_size": 0.9, "mean_absolute_difference_in_changes_between_members_as_percent_of_their_mean_size": 22.2}}}, {"quantity": "the threshold at 0 K of dissociative ionisation, in eV", "methods_and_checks": ["A threshold is the least energy that an electron has to bring for the parts at rest, with no barrier or resonance calculated, and a negative one means that the step gives out energy. Single points in PySCF, in a triple-zeta basis with diffuse functions (quadruple zeta for CCSD(T)), on ωB97X-D3(BJ) structures, with a shared spin–orbit shift and, unless the value is vertical, zero-point energy. A member may never have been made. Each ion has the lowest form that any start reached. Other isomers weren't searched for, and may lie lower. The check that follows covers only the members that are marked as within it. On 16 measured thresholds of dissociative ionisation (of halomethanes, three hydrides and three carbonyls), ωB97M-V is off by a mean of 0.25 eV (2.1%), which passes the limit of 3% that was set beforehand, as do its trends."], "members": [{"member": "e⁻ + TaH4 → TaH3⁺ + H + 2 e⁻", "ωB97M-V": 10.79, "PBE0-D3(BJ)": 10.71, "r²SCAN-D4": 10.76, "B2GP-PLYP-D3(BJ)": 10.68, "CCSD(T)": 10.76}, {"member": "e⁻ + TaH2Cl2 → TaHCl2⁺ + H + 2 e⁻", "ωB97M-V": 10.84, "PBE0-D3(BJ)": 10.69, "r²SCAN-D4": 10.7, "B2GP-PLYP-D3(BJ)": 10.69, "CCSD(T)": 10.82}, {"member": "e⁻ + TaHCl3 → TaCl3⁺ + H + 2 e⁻", "ωB97M-V": 10.48, "PBE0-D3(BJ)": 10.31, "r²SCAN-D4": 10.29, "B2GP-PLYP-D3(BJ)": 10.28, "CCSD(T)": 10.38}], "agreement": {"margin": 0.05, "all methods": {"on_each_member's_sign": {"agree": 3, "disagree": 0}, "on_each_pair's_order": {"agree": 2, "disagree": 1}}, "PBE0-D3(BJ) against ωB97M-V": {"on_each_member's_sign": {"agree": 3, "disagree": 0}, "on_each_pair's_order": {"agree": 2, "disagree": 0, "too_close_to_tell": 1}, "mean_difference": -0.133, "mean_absolute_difference_as_percent_of_the_mean_size": 1.2, "mean_absolute_difference_in_changes_between_members_as_percent_of_their_mean_size": 25.0}, "r²SCAN-D4 against ωB97M-V": {"on_each_member's_sign": {"agree": 3, "disagree": 0}, "on_each_pair's_order": {"agree": 2, "disagree": 0, "too_close_to_tell": 1}, "mean_difference": -0.12, "mean_absolute_difference_as_percent_of_the_mean_size": 1.1, "mean_absolute_difference_in_changes_between_members_as_percent_of_their_mean_size": 44.4}, "B2GP-PLYP-D3(BJ) against ωB97M-V": {"on_each_member's_sign": {"agree": 3, "disagree": 0}, "on_each_pair's_order": {"agree": 2, "disagree": 0, "too_close_to_tell": 1}, "mean_difference": -0.153, "mean_absolute_difference_as_percent_of_the_mean_size": 1.4, "mean_absolute_difference_in_changes_between_members_as_percent_of_their_mean_size": 25.0}, "CCSD(T) against ωB97M-V": {"on_each_member's_sign": {"agree": 3, "disagree": 0}, "on_each_pair's_order": {"agree": 2, "disagree": 0, "too_close_to_tell": 1}, "mean_difference": -0.05, "mean_absolute_difference_as_percent_of_the_mean_size": 0.5, "mean_absolute_difference_in_changes_between_members_as_percent_of_their_mean_size": 22.2}}}, {"quantity": "the threshold at 0 K of dissociative attachment, with the electron on what remains, in eV", "methods_and_checks": ["A threshold is the least energy that an electron has to bring for the parts at rest, with no barrier or resonance calculated, and a negative one means that the step gives out energy. Single points in PySCF, in a triple-zeta basis with diffuse functions (quadruple zeta for CCSD(T)), on ωB97X-D3(BJ) structures, with a shared spin–orbit shift and, unless the value is vertical, zero-point energy. A member may never have been made. Each ion has the lowest form that any start reached. Other isomers weren't searched for, and may lie lower. Thresholds of attachment aren't checked against measurements."], "members": [{"member": "e⁻ + TaH4 → TaH3⁻ + H", "ωB97M-V": 2.2, "PBE0-D3(BJ)": 1.98, "r²SCAN-D4": 1.97, "B2GP-PLYP-D3(BJ)": 2.21, "CCSD(T)": 2.14}, {"member": "e⁻ + TaH2Cl2 → TaHCl2⁻ + H", "note": "The doublet of TaHCl2⁻ lies too close to its quartet to be sure of its spin.", "ωB97M-V": 1.91, "PBE0-D3(BJ)": 1.74, "r²SCAN-D4": 1.85, "B2GP-PLYP-D3(BJ)": 1.93, "CCSD(T)": 1.9}, {"member": "e⁻ + TaHCl3 → TaCl3⁻ + H", "note": "The doublet of TaCl3⁻ lies too close to its quartet to be sure of its spin.", "ωB97M-V": 1.52, "PBE0-D3(BJ)": 1.38, "r²SCAN-D4": 1.52, "B2GP-PLYP-D3(BJ)": 1.54, "CCSD(T)": 1.49}], "agreement": {"margin": 0.05, "all methods": {"on_each_member's_sign": {"agree": 3, "disagree": 0}, "on_each_pair's_order": {"agree": 3, "disagree": 0}}, "PBE0-D3(BJ) against ωB97M-V": {"on_each_member's_sign": {"agree": 3, "disagree": 0}, "on_each_pair's_order": {"agree": 3, "disagree": 0}, "mean_difference": -0.177, "mean_absolute_difference_as_percent_of_the_mean_size": 9.4, "mean_absolute_difference_in_changes_between_members_as_percent_of_their_mean_size": 11.8}, "r²SCAN-D4 against ωB97M-V": {"on_each_member's_sign": {"agree": 3, "disagree": 0}, "on_each_pair's_order": {"agree": 3, "disagree": 0}, "mean_difference": -0.0967, "mean_absolute_difference_as_percent_of_the_mean_size": 5.2, "mean_absolute_difference_in_changes_between_members_as_percent_of_their_mean_size": 33.8}, "B2GP-PLYP-D3(BJ) against ωB97M-V": {"on_each_member's_sign": {"agree": 3, "disagree": 0}, "on_each_pair's_order": {"agree": 3, "disagree": 0}, "mean_difference": 0.0167, "mean_absolute_difference_as_percent_of_the_mean_size": 0.9, "mean_absolute_difference_in_changes_between_members_as_percent_of_their_mean_size": 1.5}, "CCSD(T) against ωB97M-V": {"on_each_member's_sign": {"agree": 3, "disagree": 0}, "on_each_pair's_order": {"agree": 3, "disagree": 0}, "mean_difference": -0.0333, "mean_absolute_difference_as_percent_of_the_mean_size": 1.8, "mean_absolute_difference_in_changes_between_members_as_percent_of_their_mean_size": 7.4}}}]}